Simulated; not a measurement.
{"material": "amorphous Si₇₃Al₂₇ oxynitride with 73% N", "nominal_atomic_percent": {"Al": 11.41, "N": 42.15, "O": 15.59, "Si": 30.85}, "how_its_cells_were_made": "The learned potential PET-MAD-S 1.6 cooled 6 melts of about 98 atoms (starting temperature 3900 to 4200 K) at 85 to 93 K/ps, with its pressure corrected to DFT's, to 45% of their starting temperature, and then to 300 K in a few ps. VASP, in r²SCAN+rVV10 without spin, then relaxed each glass's atoms and volume at 0 K. Springs kept the hot anions from pairing. So fast a quench leaves more disorder than a real glass has, and the composition may really crystallise or unmix.", "cell": "Number 4 of 6. One cell's values scatter about the glass's.", "atoms_in_the_cell": {"Al": 11, "N": 41, "O": 15, "Si": 30}, "structure": {"method": "A learned potential's quench, last relaxed in r²SCAN+rVV10 by our DFT code.", "cubic_cell_side_angstrom": 10.263, "positions_angstrom": {"Al": [[6.02, 3.87, 4.36], [10.16, 9.8, 1.43], [7.46, 8.64, 2.68], [0.72, 6.66, 1.8], [6.9, 3.61, 9.11], [6.82, 6.96, 8.07], [1.0, 7.94, 7.34], [6.38, 7.04, 5.04], [2.28, 8.51, 0.18], [9.17, 2.37, 8.66], [4.04, 2.67, 2.54]], "N": [[4.47, 9.43, 7.88], [3.7, 1.09, 1.63], [0.69, 8.25, 0.99], [3.95, 8.58, 1.13], [3.99, 3.57, 6.13], [0.49, 5.45, 10.15], [6.96, 8.97, 8.09], [5.87, 10.15, 0.16], [4.84, 7.18, 3.87], [7.71, 0.9, 4.53], [1.66, 4.09, 7.86], [2.21, 6.4, 2.91], [7.15, 6.12, 6.48], [8.98, 9.64, 2.8], [0.49, 1.64, 8.03], [9.81, 9.06, 7.81], [8.52, 4.34, 8.23], [1.77, 4.98, 5.25], [4.39, 5.98, 1.37], [6.47, 5.08, 10.13], [5.71, 9.8, 2.95], [7.49, 1.92, 9.28], [4.31, 4.51, 3.72], [8.34, 7.0, 9.28], [7.11, 3.38, 5.82], [5.87, 1.13, 6.57], [0.98, 1.05, 1.62], [5.31, 7.41, 9.37], [0.25, 0.03, 5.24], [3.27, 1.62, 7.74], [2.31, 7.31, 8.84], [2.41, 10.15, 9.68], [8.81, 5.56, 1.52], [5.86, 8.77, 5.48], [1.85, 9.67, 6.98], [3.64, 5.16, 9.18], [6.8, 7.54, 1.33], [0.38, 6.15, 7.64], [2.45, 2.66, 3.62], [5.39, 3.5, 8.13], [1.34, 7.68, 5.44]], "O": [[4.65, 3.37, 1.03], [2.22, 2.57, 10.0], [0.6, 3.83, 2.17], [9.89, 1.98, 3.65], [3.22, 9.52, 4.49], [7.34, 4.84, 3.67], [4.37, 6.22, 7.09], [7.76, 7.27, 3.82], [7.29, 1.36, 1.76], [9.53, 3.05, 0.04], [8.68, 1.28, 6.93], [9.55, 4.52, 5.86], [10.08, 6.22, 3.55], [8.57, 9.87, 10.23], [5.61, 2.28, 3.54]], "Si": [[1.77, 5.51, 8.93], [4.27, 4.59, 7.5], [8.57, 8.85, 8.87], [7.41, 1.72, 6.0], [8.02, 4.62, 6.52], [4.71, 8.85, 4.21], [2.98, 10.26, 8.09], [9.33, 0.48, 4.05], [9.48, 5.72, 8.8], [9.97, 4.26, 0.91], [1.75, 9.33, 5.29], [0.73, 4.8, 6.57], [3.89, 6.04, 3.0], [1.91, 2.46, 8.4], [4.71, 2.28, 7.12], [5.83, 9.72, 6.82], [8.47, 5.87, 3.22], [7.54, 6.25, 0.52], [3.91, 6.82, 8.57], [7.3, 0.83, 0.21], [0.97, 2.31, 2.81], [5.55, 9.14, 9.15], [1.34, 6.4, 4.37], [3.0, 3.87, 4.7], [4.79, 4.75, 0.3], [4.7, 10.06, 1.46], [2.35, 1.15, 0.58], [5.13, 7.4, 0.94], [6.64, 1.03, 3.22], [0.09, 0.3, 7.0]]}}, "density": {"method": "The volume that VASP's r²SCAN+rVV10 gave after the learned potential's quench.", "known_error": "It was 4% from the measured density (root mean square) in 45 oxide glasses and dense films.", "g_per_cm3": 3.0}, "thermal_conductivity": {"method": "Calculated by the harmonic theory of Allen and Feldman, in r²SCAN+rVV10 without spin, by our plane-wave PAW DFT code. That relaxed the cell's atoms again at its volume, to 0.003 eV/Å, and found its force constants by perturbation theory, at 500 eV and Γ. They were interpolated to 4×4×4 wavevectors, with the long-ranged forces of the Born charges. A mode's diffusivity sums its couplings to the others by the heat flux, and we gave that sum's delta function a Gaussian's standard deviation of 1.8 meV, which is four spacings of the lower half of the modes. The modes have Bose–Einstein statistics, and the structure is frozen at every temperature. Anharmonicity, the long free paths of sound waves, any electrons' heat and a film's interfaces are left out.", "known_error": "It usually reads low, and it failed its check on films. For about 55 bulk oxide glasses at room temperature, it gave a median 0.8 of the measured value, and 0.65 to 1.1 for eight in ten. About a quarter of those were measured as diffusivities, which we multiplied by our own heat capacities. For 19 oxide and nitride films the median was 0.8 too, but that range was 0.5 to 1.6, and it predicted the changes between one laboratory's films no better than assuming none. In–Zn and In–Ga–Zn oxides read 0.45 to 0.75, and no oxide of Hf or Zr could be checked. Other temperatures are nearly unchecked, and the cold values can be much lower still, as Si₃N₄'s was at 100 K.", "cautions": ["Some of these results are doubtful; see the notes after them."], "at_300_k_w_per_m_k": 1.41, "along_x_y_and_z_at_300_k_w_per_m_k": [1.47, 1.44, 1.32], "by_temperature_w_per_m_k": {"100 K": 0.51, "150 K": 0.835, "200 K": 1.09, "250 K": 1.27, "300 K": 1.41, "400 K": 1.6, "500 K": 1.71, "600 K": 1.78}, "notes_on_the_results": {"cautions": ["In this cell, halving or doubling the Gaussian changes the value at 100 K by 12%."]}}, "dielectric_response": {"method": "Perturbation theory in r²SCAN+rVV10 by our DFT code, on a shifted 2×2×2 mesh, with the ions' part from the harmonic modes at Γ. One soft mode can dominate that part in a cell.", "known_error": "These weren't themselves checked against measurements. In 356 oxide cells both constants were a median 2% above those of a method in VASP, whose static constant erred by about 25% against measured oxides. That one was 1.6 to 1.8 times too high for five of nine films with much La or Zr, and only 0.4 to 0.6 of the four highest measured constants, those of Nb₂O₅, SrTa₂O₆, LaLuO₃ and a bismuth borate.", "electronic_dielectric_constant": 3.73, "static_dielectric_constant": 8.94, "mean_born_charges_e": {"Al": 2.82, "N": -2.4, "O": -2.01, "Si": 3.25}}, "run_times": ["r²SCAN+rVV10 relaxation, perturbation theory with a field and Allen–Feldman sums in our DFT code (97 atoms): 414 s on 16 vCPUs (AMD EPYC)."]}